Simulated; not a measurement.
{"formula": "RhPdZn2", "space_group": "Fm-3m", "property": "Bader charges", "method": {"name": "r²SCAN, with Bader's analysis of the density", "program": "our DFT code", "known_error": "In our tests on over 100 crystals, our DFT code's and VASP's mean charges of an element differed by 0.01 e in the median, and by about 0.3 e at most, in perchlorates, where our DFT code's match a calculation with all the electrons."}, "notes": ["A Bader charge is not an oxidation state: in a salt it's usually smaller, and in an alloy it also counts how the atoms share the space.", "Our own script averages the atoms' charges, and gives any maximum of the density on a bond between two like atoms of a non-metal or metalloid to those atoms.", "Electrons between the atoms, as in an electride, count as an atom's unless the density has a maximum there."], "values": {"mean_charges_e": {"Rh": -0.5, "Pd": -0.45, "Zn": 0.48}, "mean_basin_volumes_Å3": {"Rh": 16.6, "Pd": 16.1, "Zn": 10.7}}, "structure": {"cell": {"a": 6.005}, "sites": [["Rh", "4a", 0, 0, 0], ["Pd", "4b", 0.5, 0.5, 0.5], ["Zn", "8c", 0.25, 0.25, 0.25]], "relaxed_in": "r²SCAN", "starting_structure": "a calculated one from the Alexandria database"}, "ground_state": {"method": "r²SCAN", "program": "our DFT code", "energy_above_hull_meV_per_atom": 7, "magnetic_order": "none"}, "notes_on_the_results": {"notes": ["The remaining notes are on the crystal's structure and ground state.", "The crystal lies 7 meV per atom above another structure of this formula, one from OQMD in space group P4/mmm."]}, "run_times": {"this_property": ["Our DFT code, r²SCAN single point with Bader charges (4 atoms, 16×16×16 k-mesh): 8 s on 4 vCPUs (AMD EPYC)."]}}